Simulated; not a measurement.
{"formula": "FeBPO4(OH)2", "space_group": "P3_221", "property": "electric field gradients and quadrupole couplings", "method": {"name": "r²SCAN+U (U = 2.5 eV on Fe)", "program": "dft", "known_error": "In our tests on 74 crystals, none a known magnet or with a U, 83 quadrupole couplings lay typically 10% from the measured ones, but small ones can be far off, and in four salts with nearly degenerate d orbitals Fe's Mössbauer splittings were mostly 1.6 to 3 times too large."}, "notes": ["The gradients are for atoms at rest. Vzz is the tensor's principal value of largest size. A coupling is the size of eQVzz/h, for the isotope's tabulated quadrupole moment Q (Stone, IAEA, INDC(NDS)-0833, 2021). A site's number counts its element's sites in the structure's order.", "The gradients are those of the magnetic state, whose order, uneven filling of the orbitals or slight distortion can give a site a gradient or an asymmetry that the structure's symmetry forbids. Where it makes a site's atoms differ, the largest is given. An NQR line leaves out the hyperfine field of that order, which would split it.", "Our tests had no ²H. Where water or a CH₃, NH₃ or NH₄ group turns, a measured coupling is an average, and can be far smaller.", "The remaining notes are on the crystal's structure and ground state.", "In our tests on oxides, the gap in r²SCAN with a U missed measured ones by 0.5 eV on average, and was about as often too wide as too narrow.", "r²SCAN+U can choose the wrong magnetic order, or give one to a crystal that really has none."], "caution": "Some of these results are doubtful; see the notes after them.", "structure": {"cell": {"a": 7.498, "c": 12.875}, "sites": [["Fe", "3a", 0.1383, 0, "2/3"], ["Fe", "3b", 0.2373, 0, "1/6"], ["H", "6c", 0.1153, 0.6414, 0.6664], ["H", "6c", 0.2678, 0.5683, 0.9225], ["B", "6c", 0.2597, 0.5712, 0.4577], ["P", "6c", 0.0656, 0.3199, 0.0965], ["O", "6c", 0.0313, 0.2221, 0.6667], ["O", "6c", 0.077, 0.475, 0.5261], ["O", "6c", 0.0923, 0.8844, 0.5129], ["O", "6c", 0.1709, 0.7512, 0.7171], ["O", "6c", 0.2158, 0.5522, 0.852], ["O", "6c", 0.2504, 0.7342, 0.394]], "relaxed_in": "r²SCAN+U (U = 2.5 eV on Fe)", "starting_structure": "a calculated one from the Materials Project"}, "values": {"sites": {"Fe1": {"Vzz_1e21_V_per_m2": 19.5, "asymmetry": 0.1}, "Fe2": {"Vzz_1e21_V_per_m2": 18.4, "asymmetry": 0.43}, "H1": {"Vzz_1e21_V_per_m2": 4.1, "asymmetry": 0.1, "isotope": "2H", "quadrupole_coupling_size_MHz": 0.283, "highest_NQR_line_MHz": 0.22}, "H2": {"Vzz_1e21_V_per_m2": 3.73, "asymmetry": 0.13, "isotope": "2H", "quadrupole_coupling_size_MHz": 0.258, "highest_NQR_line_MHz": 0.202}, "B": {"Vzz_1e21_V_per_m2": -0.6, "asymmetry": 0.52, "Vzz_axis": "at 29° to its shortest bond (to O)", "isotope": "11B", "quadrupole_coupling_size_MHz": 0.584, "highest_NQR_line_MHz": 0.305}, "P": {"Vzz_1e21_V_per_m2": -2.75, "asymmetry": 0.6}, "O1": {"Vzz_1e21_V_per_m2": 8.82, "asymmetry": 0.54, "isotope": "17O", "quadrupole_coupling_size_MHz": 5.46, "highest_NQR_line_MHz": 1.56}, "O2": {"Vzz_1e21_V_per_m2": 12.4, "asymmetry": 0.38, "isotope": "17O", "quadrupole_coupling_size_MHz": 7.66, "highest_NQR_line_MHz": 2.24}, "O3": {"Vzz_1e21_V_per_m2": 8.85, "asymmetry": 0.49, "isotope": "17O", "quadrupole_coupling_size_MHz": 5.48, "highest_NQR_line_MHz": 1.58}, "O4": {"Vzz_1e21_V_per_m2": -13.2, "asymmetry": 0.91, "isotope": "17O", "quadrupole_coupling_size_MHz": 8.18, "highest_NQR_line_MHz": 2.19}, "O5": {"Vzz_1e21_V_per_m2": -13.0, "asymmetry": 0.8, "isotope": "17O", "quadrupole_coupling_size_MHz": 8.06, "highest_NQR_line_MHz": 2.2}, "O6": {"Vzz_1e21_V_per_m2": 11.3, "asymmetry": 0.58, "isotope": "17O", "quadrupole_coupling_size_MHz": 6.98, "highest_NQR_line_MHz": 1.98}}}, "ground_state": {"method": "r²SCAN+U", "program": "dft", "energy_above_hull_meV_per_atom": 0, "magnetic_order": "ferromagnetic", "kind_of_order_is_decided_in_this_method": false}, "notes_on_the_results": {"notes": ["By Löwdin's projections, B's p orbital along the axis of Vzz holds 0.58 electrons, and the two across it 0.56 each on average. These counts move charge from anions to cations, so they compare only between sites with like neighbours, and to about 0.03 electron. In our tests an imbalance of under 0.2 electron followed the gradient poorly.", "Where the asymmetry is near 1, Vzz's sign and axis say little.", "The remaining notes are on the crystal's structure and ground state.", "The magnetic order is undecided, since the lowest states are too close to rank with confidence.", "The electrons with a U may settle in several states, and this is the lowest that a search found in this cell."]}, "run_times": {"this_property": ["r²SCAN+U single point with electric field gradients (66 atoms, 72 k-points, spin-polarised): 64 s on 16 vCPUs (AMD EPYC).", "r²SCAN+U single point (66 atoms, 72 k-points, spin-polarised): 90 s on 16 vCPUs (AMD EPYC).", "Together these used 41 vCPU-minutes."]}}